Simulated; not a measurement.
{"formula": "RbBr", "space_group": "Fm-3m", "property": "relaxed structure and ground state", "method": {"name": "r²SCAN", "program": "VASP 6.6.1", "in_general": "The crystal is relaxed with density functional theory in VASP, a plane-wave PAW code, using r²SCAN, a meta-GGA functional, with spin. DFT starts from a learned potential's guess (PET-MAD or PET-OMat) where that lies near the starting structure, and from the starting structure too where the guess goes far. A few collinear magnetic orders are tried wherever a moment survives, and the relaxation keeps the starting symmetry unless such an order lowers it. All this is at 0 K, for perfectly ordered crystals, without zero-point energy, spin–orbit coupling, a Hubbard U or long-range dispersion forces. VASP gives the energies, forces and stresses, and our own optimiser moves the atoms and the cell, with the stress corrected for the finite cutoff."}, "values": {"volume_Å3_per_atom": 41.54, "density_g_per_cm3": 3.31, "formation_energy_eV_per_atom": -1.99, "cohesive_energy_eV_per_atom": 3.02, "band_gap_eV": 4.89, "least_direct_gap_eV": 4.89, "magnetic_order": "none"}, "structure": {"cell": {"a": 6.927}, "sites": [["Rb", "4a", 0, 0, 0], ["Br", "4b", 0.5, 0.5, 0.5]], "relaxed_in": "r²SCAN", "starting_structure": "a measured one from the Crystallography Open Database", "before_relaxation": {"space_group": "Fm-3m", "cell": {"a": 6.877}, "sites": [["Rb", "4a", 0, 0, 0], ["Br", "4b", 0.5, 0.5, 0.5]]}}, "measured": ["Measured at an unlisted temperature: a = 6.877 Å (source paper unknown; COD 9009737). That cell is probably in the old kX units, and so may be 0.2% too short. The relaxed volume is 2.2% larger.", "That cell is probably in kX units, and so 0.2% too short, which makes its volume 0.6% too small."], "notes_on_the_results": {"notes": ["Relaxed RbBr: space group Fm-3m, 2 atoms in the primitive cell, 41.54 Å³ per atom, 3.31 g/cm³", "Neighbours: Rb has 6 Br at 3.46 Å [RbBr₆ octahedron]. Br has 6 Rb at 3.46 Å.", "Formation energy: −1.990 eV per atom, from bcc Rb (space group Im-3m) and solid Br₂ (space group Cmce).", "Cohesive energy: 3.02 eV per atom, from free atoms. The elements' own are Rb 0.75, Br 1.32. These all leave out spin–orbit coupling, which usually lowers a free atom's energy more than a bound one's, and so would probably lower the crystal's cohesive energy by up to about 0.08 eV per atom.", "Magnetism: no moments survive from a start with parallel spins.", "Band gap (r²SCAN): 4.89 eV, direct, at Γ."]}, "run_times": {"this_calculation": ["VASP, r²SCAN single point (2 atoms, 4×4×4 k-mesh, spin-polarised, light settings): 85 s on 4 vCPUs (Intel Xeon).", "The learned potential PET-OMat, finite-difference Hessian to precondition DFT's relaxation, 2 runs (2 atoms): 8 s each on 4 vCPUs.", "VASP, r²SCAN relaxation, 2 runs (2 atoms, 3 steps): 74 s (4×4×4 k-mesh) and 1.9 min (6×6×6 k-mesh) on 4 vCPUs (Intel Xeon).", "VASP, r²SCAN single point with band energies (2 atoms, 5×5×5 k-mesh, bands at 49 k-points): 59 s on 4 vCPUs (Intel Xeon).", "Together these used 23 vCPU-minutes."]}}